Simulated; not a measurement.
{"formula": "KLaSi(CN2)4", "space_group": "P2_12_12", "property": "relaxed structure and formation energy", "method": {"name": "r²SCAN", "program": "dft", "known_error": "On compounds other than oxides and halides in our tests, it missed measured formation enthalpies by 0.06 eV per atom and volumes by 1.6% on average. Its competing phases and elements may have used any of our builds. Put on one zero, their energies agreed within 0.13 meV per atom in nine of ten, but about one magnetic run in fifty ended in another state."}, "notes": ["A learned potential took the relaxation's first steps, and DFT finished it. No distortion of lower symmetry was looked for, except any that an order of spins or orbitals brings, so the crystal may be unstable against one.", "The hull is built from a list of measured and predicted phases of these elements, in the same method. Most of those were relaxed by a learned potential and then loosely by DFT, which in a few left the potential's cell as it was.", "A label such as C1 counts that element's sites, in the structure's order.", "Our list of phases has no other structure of this formula, so none was compared.", "The gap in r²SCAN is typically 20 to 30% too narrow, by our tests."], "values": {"formation_energy_eV_per_atom": -0.614, "energy_above_hull_meV_per_atom": 27, "cohesive_energy_eV_per_atom": 5.83, "band_gap_eV": 4.29, "gap_is_direct": false, "least_direct_gap_eV": 4.33, "density_g_per_cm3": 2.44, "volume_Å3_per_atom": 16.59, "magnetic_order": "none", "dimensions_of_bonding": 3, "is_polar": false, "nearest_neighbours_Å": {"C–N": 1.18, "Si–N": 1.71, "La–N": 2.54, "K–N": 2.9}, "neighbours": {"K": "6 N (2 at 2.90, 2 at 2.91 and 2 at 3.10 Å) and 4 C (2 at 3.22 and 2 at 3.30 Å) [2 more C at 3.48 Å]", "La": "8 N at 2.54 to 2.73 Å", "Si": "4 N (2 at 1.71 and 2 at 1.72 Å) [SiN₄ tetrahedron, angles 100 to 116°]", "C1": "2 N at 1.19 and 1.26 Å (179° apart)", "C2": "2 N at 1.18 and 1.26 Å (177° apart) and 2 K at 3.22 and 3.30 Å", "N1": "1 C at 1.26 Å, 1 Si at 1.71 Å (C–N–Si 126°) and 1 La at 2.66 Å", "N2": "1 C at 1.26 Å, 1 Si at 1.72 Å (C–N–Si 124°), 1 La at 2.73 Å and 1 K at 3.10 Å", "N3 and N4": "1 C at 1.18 to 1.19 Å, 1 La at 2.54 to 2.56 Å and 1 K at 2.90 to 2.91 Å"}, "shortest_distances_of_other_pairs_Å": {"La–Si": 3.41, "K–La": 3.98}, "lowest_mixture_of_other_formulas": [{"formula": "KC2N3", "space_group": "P2_1/c", "share_of_atoms": 0.4, "formation_energy_eV_per_atom": -0.256, "structure_is_from": "the Materials Project"}, {"formula": "La2(CN2)3", "space_group": "C2/m", "share_of_atoms": 0.367, "formation_energy_eV_per_atom": -0.923, "structure_is_by_analogy": true}, {"formula": "Si3N4", "space_group": "P6_3/m", "share_of_atoms": 0.156, "formation_energy_eV_per_atom": -1.283, "structure_is_from": "the Materials Project"}, {"formula": "N2", "space_group": "Pa-3", "share_of_atoms": 0.044, "formation_energy_eV_per_atom": -0.016, "structure_is_from": "the Materials Project"}, {"formula": "C", "share_of_atoms": 0.033}], "energy_above_that_mixture_meV_per_atom": 27}, "structure": {"cell": {"a": 7.581, "b": 9.511, "c": 6.901}, "sites": [["K", "2a", 0, 0, 0.0812], ["La", "2b", 0, 0.5, 0.7409], ["Si", "2b", 0, 0.5, 0.2473], ["C", "4c", 0.1709, 0.2707, 0.3643], ["C", "4c", 0.2141, 0.7, 0.1258], ["N", "4c", 0.0999, 0.3873, 0.4059], ["N", "4c", 0.1365, 0.5858, 0.0873], ["N", "4c", 0.2106, 0.3073, 0.8462], ["N", "4c", 0.2364, 0.1604, 0.3291]], "relaxed_in": "r²SCAN", "before_relaxation": {"source": "a calculated one from the Materials Project", "space_group": "P2_12_12", "cell": {"a": 7.675, "b": 9.526, "c": 6.98}, "sites": [["K", "2a", 0, 0, 0.0783], ["La", "2b", 0, 0.5, 0.7409], ["Si", "2b", 0, 0.5, 0.2482], ["C", "4c", 0.1725, 0.271, 0.3642], ["C", "4c", 0.2144, 0.7004, 0.1274], ["N", "4c", 0.1, 0.387, 0.4068], ["N", "4c", 0.1352, 0.5867, 0.0883], ["N", "4c", 0.2089, 0.3076, 0.8441], ["N", "4c", 0.2397, 0.1608, 0.3276]]}}, "notes_on_the_results": {"notes": ["Through its 8 N, La shares edges with 2 Si. Through its 4 N, Si shares edges with 2 La. That count leaves out K and C.", "The formation energy is relative to bcc K, double hcp La, diamond Si, graphite and N₂ molecules.", "The relaxed crystal is itself among the listed phases, one from the Materials Project, and the Materials Project or the COD lists a sample in its space group.", "No moments survive from a start with parallel spins.", "The band gap is indirect, from Γ to a point near k = (0, 0.44, 0). At their nearest, the two edges' k-points lie 0.29 Å⁻¹ apart. The least direct gap lies at Γ. Here k is in the reciprocal axes of the conventional cell."]}, "run_times": {"relaxation_and_ground_state": ["r²SCAN single point (30 atoms, 24 k-points, spin-polarised): 41 s on 4 vCPUs (AMD EPYC).", "r²SCAN single point (30 atoms, 72 k-points): 22 s on 16 vCPUs (AMD EPYC).", "r²SCAN relaxation (30 atoms, 24 k-points, 6 steps): 16 s on 16 vCPUs (AMD EPYC).", "r²SCAN single point with band energies, 3 runs (30 atoms, 24 k-points): from 14 s (bands at 14 k-points) to 30 s (bands at 57 k-points) on 16 vCPUs (AMD EPYC), summing to 63 s.", "Together these used 30 vCPU-minutes."]}}